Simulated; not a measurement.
{"formula": "BaZnP2O7", "space_group": "P-1", "property": "point defect", "of": {"defect": "Ba vacancy"}, "method": {"name": "HSE06 supercell at one k-point, with the atoms held where r²SCAN left them after a search in PBEsol, and corrected for its size", "program": "VASP 6.6.1, with our DFT code for the band gap and the permittivities, and pydefect 0.10.1 for the correction", "known_error": "This sort of defect wasn't checked systematically, but donors' levels deeper than 0.1 eV were 0.3 eV from measured ones on average, and anion vacancies' 0.5 eV; it binds localised holes less deeply than our study in r²SCAN, by up to 2 eV in the widest gaps."}, "notes": ["Charges from +2 to −2 were calculated, in a supercell of 88 atoms whose images lie 10.3 Å apart. There, at one mean-value k-point, away from Γ, VASP relaxed 55 defect structures with PBEsol, and then, with r²SCAN, the best at each charge that the defect held. A relaxation stops, often at its first step in the second functional, once it is predicted to gain under 4 meV more in the first or 8 meV in the second, and that gain is counted. One that runs out of steps may have up to 50 meV left. The size correction (after Kumagai and Oba) uses a static permittivity of 7.0 to 10.5 by axis.", "Only the nearest neighbours are listed, so longer bonds may be left out.", "The remaining notes are on the crystal's structure and ground state.", "The gap in r²SCAN is typically 20 to 30% too narrow, by our tests."], "caution": "Some of these results are doubtful; see the notes after them.", "values": {"host_band_gap_eV": 6.51, "stable_charges": [1, 0, -2], "further_charges_may_be_stable": true, "transition_levels": [{"charges": "+1/0", "above_valence_band_eV": 0.39, "below_conduction_band_eV": 6.12}, {"charges": "0/-2", "above_valence_band_eV": 1.33, "below_conduction_band_eV": 5.18}]}, "structure": {"cell": {"a": 5.311, "b": 7.357, "c": 7.595, "alpha": 102.57, "beta": 92.5, "gamma": 94.11}, "sites": [["Ba", "2i", 0.2018, 0.2765, 0.4317], ["Zn", "2i", 0.2007, 0.1119, 0.8946], ["P", "2i", 0.2972, 0.7689, 0.2855], ["P", "2i", 0.2949, 0.6887, 0.8998], ["O", "2i", 0.0677, 0.8857, 0.2974], ["O", "2i", 0.1112, 0.8447, 0.9061], ["O", "2i", 0.2153, 0.5218, 0.7534], ["O", "2i", 0.2702, 0.6275, 0.0901], ["O", "2i", 0.2951, 0.6521, 0.426], ["O", "2i", 0.4315, 0.2311, 0.1031], ["O", "2i", 0.4559, 0.1087, 0.7033]], "relaxed_in": "r²SCAN", "starting_structure": "a measured one from the Crystallography Open Database"}, "ground_state": {"method": "r²SCAN", "program": "our DFT code", "energy_above_hull_meV_per_atom": 0, "magnetic_order": "none"}, "notes_on_the_results": {"notes": ["VASP then ran HSE06 on four of the defect's structures and on the perfect cell, with the atoms held. Those are the states that were stable in r²SCAN or might become so, and the hybrid hasn't tested any other charge. The valence-band top is the perfect cell's highest level, moved by r²SCAN's step from its k-point to the true top, and the gap of 6.5 eV is HSE06's by our DFT code.", "As the Fermi level rises through the gap, the defect's charge goes from +1 to 0, then −2. (+1/0) lies 0.39 eV above the valence-band top and 6.12 eV below the conduction-band bottom. (0/−2) lies 1.33 eV above the valence-band top and 5.18 eV below the conduction-band bottom. It takes more than one electron at once (negative U), and there the charge −1 lies 0.28 eV higher.", "Counting from the valence-band top, the study from r²SCAN's energies, in the same gap, has (+1/0) at 0.34 eV; (0/−1) unsettled at 0.50 eV; (−1/−2) at 2.01 eV. That study's energy at a charge of −1 isn't plain r²SCAN's, whose self-interaction tends to spread a carrier. The trapped hole's energy is taken from its orbital, as calculated in the same structure without that carrier.", "At a charge of −2, its 10 nearest O (at first 2.70 to 3.19 Å away) move about 0.1 Å outwards. At a charge of 0, one O atom nearby moves 1.4 Å, and then has 1 O at 1.50 Å and 1 P at 1.64 Å, while one other O atom moves 1.4 Å towards the site. At a charge of +1, with one unpaired electron and 70% of the atoms' spin on one O, one O atom nearby moves 2.1 Å, and then has 1 O at 1.36 Å.", "At a charge of 0, HSE06 leaves a force of 1.3 eV/Å, net of any in the perfect cell, on an atom, so that state might gain up to some tenths of an eV by relaxing. With self-interaction taken out, the study in r²SCAN traps a hole 2.01 eV from the valence-band top, at a charge of −1. Methods can differ by half an eV or more on such a carrier, even on one structure.", "At a charge of +2 and 0 at least one starting structure didn't settle, or rearranged the whole cell, and is left out. At a charge of 0 or above, the vacancy's holes can bond the anions around it in many ways. So further starting structures brought those anions together, or moved one towards the empty site. The most promising new structures, if any, were also relaxed in r²SCAN, and count where it finds them clearly lower. A still lower one isn't ruled out.", "The study in r²SCAN has these doubts, which the hybrid hasn't tested. With the Fermi level at the valence-band top, Zn on Ba's site and a distant vacancy of Zn together cost 1.3 eV less, so there this vacancy may turn into such a pair.", "In the study in r²SCAN, the last hole at a charge of +1 is bound hardly more deeply, if at all, than one that traps itself in the perfect crystal, which gains 0.73 eV with its self-interaction avoided. So it may belong or pass to the host, and that charge may not be stable. HSE06 often makes so wide a gap too narrow, by a few tenths of an eV or, in the widest, by over 2 eV, so levels may lie further from one edge or both than is given, and one just inside the true gap may be missed."]}, "run_times": {"this_property": ["Our DFT code, r²SCAN single point (22 atoms, 36 k-points): 15 s on 4 vCPUs (AMD EPYC).", "Our DFT code, HSE06 single point with band energies (22 atoms, 24 k-points, bands at 1 k-point): 89 s on 16 vCPUs (AMD EPYC).", "Our DFT code, r²SCAN single point with band energies (22 atoms, 72 k-points, bands at 4 k-points): 10 s on 16 vCPUs (AMD EPYC).", "Our DFT code, r²SCAN DFPT Γ-point phonons, permittivity and Born charges with their ground state (22 atoms, 36 k-points, further k-points of its own for the field's response): 50 s on 16 vCPUs (AMD EPYC).", "pydefect, finite-size charge corrections, 45 runs: 2 to 6 s each on 4 vCPUs, summing to 1.9 min.", "Its runs, timed or not, include those on the perfect crystal, and the semilocal search for the defect's structures."]}}